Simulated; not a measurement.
{"formula": "Sr3NiTa2O9", "space_group": "P-3m1", "property": "dielectric response", "method": {"name": "r²SCAN+U (U = 2.4 eV on Ni) finite displacements for the vibrations and the Born charges, by forces and Berry phases, and HSE06 perturbation theory for the electronic permittivity, at 0 K, in its magnetic order and averaged over that order's domains", "program": "dft", "known_error": "In our tests of this method on magnetic insulators in which HSE06 gave a value, most of them with a U, the electronic permittivity was typically 5% from the measured one (12 crystals, whose mean errors reached 10%), and the static one typically 7% (15, many measured at room temperature, whose mean errors reached 21%)."}, "notes": ["The indices and the reflectance, at normal incidence, hold well below the gap and above the vibrations, and the polarisability is by Clausius and Mossotti's relation. A single permittivity is a mean over directions, and the single index and the reflectance follow from the mean electronic permittivity. The principal indices are listed lowest first, and the birefringence is their spread.", "Tensors have x along a and y in the plane of a and b, and a Born tensor is that of the atom at its site's listed position, with a row for each direction of the field. An element's sites are numbered in the structure's order.", "The listed frequencies are harmonic, at Γ and transverse, with each degenerate set given once. Stability away from Γ wasn't calculated.", "The values leave out spin–orbit coupling.", "The remaining notes are on the crystal's structure and ground state.", "In our tests on oxides of divalent Mn or Ni, the gap in r²SCAN with a U was mostly too narrow, by up to 1.8 eV.", "r²SCAN+U can choose the wrong magnetic order, or give one to a crystal that really has none."], "caution": "Some of these results are doubtful; see the notes after them.", "values": {"static_permittivity": 36.9, "electronic_permittivity": 4.11, "ionic_permittivity": 32.8, "refractive_index": 2.03, "principal_refractive_indices": [2.019, 2.032, 2.032], "birefringence": 0.013, "reflectance_below_the_gap": 0.115, "electronic_polarisability_Å3_per_formula_unit": 23.3, "static_permittivity_tensor": [[39.8, 0, 0], [0, 39.8, 0], [0, 0, 31.2]], "electronic_permittivity_tensor": [[4.13, 0, 0], [0, 4.13, 0], [0, 0, 4.08]], "born_charges_e": [{"site": "Sr1", "mean": 2.55, "tensor": [[2.73, 0, 0], [0, 2.73, 0], [0, 0, 2.19]]}, {"site": "Sr2", "mean": 2.58, "tensor": [[2.49, 0, 0], [0, 2.49, 0], [0, 0, 2.76]]}, {"site": "Ni", "mean": 2.38, "tensor": [[2.35, 0, 0], [0, 2.35, 0], [0, 0, 2.43]]}, {"site": "Ta", "mean": 6.61, "tensor": [[6.73, 0, 0], [0, 6.73, 0], [0, 0, 6.37]]}, {"site": "O1", "mean": -2.87, "tensor": [[-1.75, 0, 0], [0, -4.0, -1.73], [0, -1.52, -2.86]]}, {"site": "O2", "mean": -2.45, "tensor": [[-2.85, 0.64, -0.8], [0.64, -2.12, 0.46], [-0.84, 0.49, -2.38]]}], "infrared_active_frequencies_cm-1": [38, 89, 96, 105, 113, 217, 242, 257, 261, 276, 410, 431, 588, 633, 689, 878], "permittivity_that_each_adds": [1.62, 0.07, 8.89, 6.08, 4.74, 2.73, 3.66, 0.11, 1.15, 2.28, 0.0, 0.01, 0.71, 0.49, 0.3, 0.0], "other_optical_frequencies_cm-1": [32, 42, 84, 98, 103, 222, 223, 241, 376, 422, 652, 853], "highest_polar_longitudinal_frequency_cm-1": 878}, "measured": ["Measured: static permittivity 23 (ceramic, at microwave frequency).", "Measured: static permittivity 23 (perovskite, ceramic, microwave, 7 GHz).", "Measured: static permittivity 23 (perovskite, ceramic, at 7 GHz)."], "structure": {"cell": {"a": 5.644, "c": 6.951}, "sites": [["Sr", "1a", 0, 0, 0], ["Sr", "2d", "1/3", "2/3", 0.3403], ["Ni", "1b", 0, 0, 0.5], ["Ta", "2d", "1/3", "2/3", 0.8214], ["O", "3e", 0.5, 0, 0], ["O", "6i", 0.169, 0.831, 0.6722]], "relaxed_in": "r²SCAN+U (U = 2.4 eV on Ni)", "starting_structure": "a calculated one, made by putting other elements into a structure from the Materials Project or the Crystallography Open Database and relaxing it with the learned potential PET-OMat"}, "ground_state": {"method": "r²SCAN+U", "program": "dft", "energy_above_hull_meV_per_atom": 0, "magnetic_order": "antiferromagnetic"}, "notes_on_the_results": {"notes": ["Those differ slightly, which adds to the error of any difference between the runs, and can by itself fail a check.", "Perturbation theory here doesn't take r²SCAN with spin, so the electronic permittivity is HSE06's, on the same structure. The field's k-mesh was a little too coarse. So HSE06's response is corrected by half of the change that PBEsol+U shows from that mesh to a converged one, since HSE06's electronic permittivity changed by about that share in our tests. Uncorrected, the mean electronic permittivity is 4.07.", "Of the 32.8 that the ions add to the mean permittivity, 8.89 comes from the vibration at 96 cm⁻¹ (kinetic energy 74% Sr, 13% O and 12% Ta), 6.08 from that at 105 cm⁻¹ (70% Sr and 20% O) and 4.74 from that at 113 cm⁻¹ (88% Sr). The lowest vibration that adds 0.1 or more is at 38 cm⁻¹ (97% O), and adds 1.62. The polar vibrations' mean frequency, weighted by what each adds and taken over inverse squares, is 101 cm⁻¹.", "The lowest optical vibration's kinetic energy is 100% O, and the highest one's 99% O.", "The lowest vibration at Γ, at 32 cm⁻¹, is too near zero to tell whether the crystal would distort.", "The structure's symmetry forbids piezoelectricity.", "For comparison, the crystal was relaxed again and calculated wholly in PBEsol, with a U of 6.2 eV on Ni. Its volume there is 0.9% smaller. Its gap on the k-mesh is then 3.43 eV. That gives a mean electronic permittivity of 4.69 and no firm static one, with the lowest vibration at 56i cm⁻¹. That relaxation, and any run in PBEsol with phonons or Berry phases, count in this record's times, but not in its values."]}, "run_times": {"this_property": ["r²SCAN+U finite-difference Γ-point phonons with their ground state (30 atoms, 24 k-points, spin-polarised): 12 min on 16 vCPUs (Intel Xeon).", "r²SCAN+U single point with Berry-phase polarisation, 28 runs (30 atoms, 48 k-points, spin-polarised): 24 to 63 s each on 16 vCPUs (Intel Xeon), summing to 20 min.", "HSE06 single point (30 atoms, 8 k-points, spin-polarised): 34 s on 16 vCPUs (Intel Xeon).", "HSE06 DFPT permittivity and Born charges with their ground state (30 atoms, 8 k-points, spin-polarised): 19 min on 32 vCPUs (Intel Xeon).", "PBEsol+U single point (30 atoms, 24 k-points, spin-polarised): 31 s on 4 vCPUs (AMD EPYC).", "PBEsol+U single point, 2 runs (30 atoms, 96 k-points, spin-polarised): 25 to 30 s each on 16 vCPUs.", "PBEsol+U single point with band energies, 4 runs (30 atoms, 96 k-points, spin-polarised): from 30 s (bands at 25 k-points) to 58 s (bands at 68 k-points) on 16 vCPUs, summing to 3.1 min.", "PBEsol+U DFPT permittivity and Born charges with their ground state (30 atoms, 8 k-points, spin-polarised): 3.5 min on 16 vCPUs (Intel Xeon).", "PBEsol+U DFPT permittivity and Born charges with their ground state (30 atoms, 24 k-points, further k-points of its own for the field's response, spin-polarised): 3.4 min on 16 vCPUs (Intel Xeon).", "PBEsol+U relaxation (30 atoms, 24 k-points, spin-polarised, 6 steps): 15 s on 16 vCPUs (AMD EPYC).", "PBEsol+U DFPT Γ-point phonons, permittivity and Born charges with their ground state (30 atoms, 24 k-points, further k-points of its own for the field's response, spin-polarised): 4.4 min on 16 vCPUs (Intel Xeon).", "Together these used 23 vCPU-hours."]}}